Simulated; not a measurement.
{"formula": "CaPd2Sb", "space_group": "Pnma", "property": "orbital make-up of the electronic states", "method": {"name": "r²SCAN, with Löwdin's projections of the states", "program": "our DFT code", "known_error": "In our tests on 61 crystals, our DFT code and VASP agreed within 0.05 eV on a centre and 1 point on a share nine times in ten, but another choice of orbitals often changes a share by 10 to 60% of itself, and typically moves a centre by 0.1 eV, or by 0.3 for an early metal's d and 0.7 for a metal's p."}, "notes": ["Our DFT code projects the states on free atoms' orbitals, made orthogonal by Löwdin's method, and our own script averages over energy, so counts and shares are approximate.", "A shell's centre is the mean energy of the middle 80% of its filled states, over all its element's atoms, and its marks are the means around their 10% and 90% points. Its count includes its share of the bonds, so a formally empty shell has one too.", "Energies are from the Fermi level, and states are counted down to −12 eV, or −17 for Sb 5s and Sb 5p. A shell may have gaps between its marks, so its centre is a mean and needn't be a level. Weight in a distant band can pull a mark far out, and the centre too.", "Densities of states are of both spins, and are converged to about 5%, except beside narrow peaks and in dips. Those at the Fermi level are averaged over about 0.1 eV, so beside a steep edge they take in its tail.", "The rest of the states lies in shells that aren't named, such as most elements' outer s, or in no orbital, as between the atoms. Most metals' empty p shells aren't projected on, so their neighbours' counts and shares take in part of that weight.", "The empty d shell of Ca is projected on for the shares, and not for the counts.", "The d shell of Ca is wide enough to take in part of the neighbours' states, so its weight at the Fermi level can be too high.", "These states are calculated without spin–orbit coupling, which would split Sb 5p."], "caution": "The crystal's structure or ground state is in some doubt; see the notes after the results.", "values": {"filled_shells": {"Pd 4d": {"electrons_per_atom": 9.5, "centre_eV": -3.07, "lower_mark_eV": -4.7, "upper_mark_eV": -1.8}, "Sb 5s": {"electrons_per_atom": 1.6, "centre_eV": -10.24, "lower_mark_eV": -11.0, "upper_mark_eV": -5.1}, "Sb 5p": {"electrons_per_atom": 3.8, "centre_eV": -3.6, "lower_mark_eV": -5.7, "upper_mark_eV": -0.7}}, "states_at_the_fermi_level_per_eV_per_atom": 0.3, "mean_states_per_eV_per_atom_in_ranges_from_the_fermi_level": {"−1.5 to 0 eV": 0.45, "−0.3 to 0 eV": 0.29, "0 to 0.3 eV": 0.29, "0 to 1.5 eV": 0.3}, "shares_at_the_fermi_level_percent": {"Sb 5p": 34, "Pd 4d": 33, "Ca 3d": 15, "Sb 5s": 2, "the rest": 16}, "states_at_the_fermi_level_per_eV_per_atom_of_its_element": {"Ca 3d": 0.18, "Pd 4d": 0.2, "Sb 5s": 0.025, "Sb 5p": 0.4}}, "structure": {"cell": {"a": 7.626, "b": 7.204, "c": 6.131}, "sites": [["Ca", "4c", 0.0227, 0.25, 0.1606], ["Pd", "8d", 0.1751, 0.0513, 0.5737], ["Sb", "4c", 0.3742, 0.25, 0.8386]], "relaxed_in": "r²SCAN", "starting_structure": "a calculated one from the Alexandria database"}, "ground_state": {"method": "r²SCAN", "program": "our DFT code", "energy_above_hull_meV_per_atom": 0, "magnetic_order": "none"}, "notes_on_the_results": {"notes": ["Within 1.5 eV of the Fermi level the density of states, per eV and atom and averaged over about 0.1 eV, is highest (0.60) at −1.10 eV. Within 1.5 eV of the Fermi level it is lowest (0.22) at +0.95 eV.", "The remaining notes are on the crystal's structure and ground state.", "Learned potentials relaxed some other structures of this formula and put them higher, and DFT didn't calculate them, so one may still be lower."]}, "run_times": {"this_property": ["Our DFT code, r²SCAN single point with density of states, 2 runs (16 atoms, 150 k-points, 891-point k-mesh for the density of states): 42 to 48 s each on 16 vCPUs (AMD EPYC).", "Of these, the runs added for the analysis of the shells (methods run: r²SCAN) used 13 vCPU-minutes.", "Of these, the runs added for the analysis of the Fermi level (methods run: r²SCAN) used 11 vCPU-minutes.", "A calculation may also rest on runs that weren't added for it."]}}